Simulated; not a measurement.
{"formula": "Ca6Ag5Au", "space_group": "Cmmm", "property": "orbital make-up of the electronic states", "method": {"name": "r²SCAN, with Löwdin's projections of the states", "program": "our DFT code", "known_error": "In our tests on 61 crystals, our DFT code and VASP agreed within 0.05 eV on a centre and 1 point on a share nine times in ten, but another choice of orbitals often changes a share by 10 to 60% of itself, and typically moves a centre by 0.1 eV, or by 0.3 for an early metal's d and 0.7 for a metal's p."}, "notes": ["Our DFT code projects the states on free atoms' orbitals, made orthogonal by Löwdin's method, and our own script averages over energy, so counts and shares are approximate.", "A shell's centre is the mean energy of the middle 80% of its filled states, over all its element's atoms, and its marks are the means around their 10% and 90% points. Its count includes its share of the bonds, so a formally empty shell has one too.", "Energies are from the Fermi level, and states are counted down to −12 eV. A shell may have gaps between its marks, so its centre is a mean and needn't be a level. Weight in a distant band can pull a mark far out, and the centre too.", "Densities of states are of both spins, and are converged to about 5%, except beside narrow peaks and in dips. Those at the Fermi level are averaged over about 0.1 eV, so beside a steep edge they take in its tail.", "The empty d shell of Ca is projected on for the shares, and not for the counts.", "The d shell of Ca is wide enough to take in part of the neighbours' states, so its weight at the Fermi level can be too high.", "These states are calculated without spin–orbit coupling, which would split Au 5d."], "caution": "Some of these results are doubtful; see the notes after them.", "values": {"filled_shells": {"Ag 4d": {"electrons_per_atom": 9.9, "centre_eV": -5.06, "lower_mark_eV": -5.3, "upper_mark_eV": -4.7}, "Au 5d": {"electrons_per_atom": 9.8, "centre_eV": -4.69, "lower_mark_eV": -5.1, "upper_mark_eV": -4.4}}, "states_at_the_fermi_level_per_eV_per_atom": 0.8, "mean_states_per_eV_per_atom_in_ranges_from_the_fermi_level": {"−1.5 to 0 eV": 0.34, "−0.3 to 0 eV": 0.64, "0 to 0.3 eV": 0.74, "0 to 1.5 eV": 0.6}, "shares_at_the_fermi_level_percent": {"Ca 3d": 54, "Ag 4d": 2, "Au 5d": 1, "the rest": 44}, "states_at_the_fermi_level_per_eV_per_atom_of_its_element": {"Ca 3d": 0.86, "Ag 4d": 0.032, "Au 5d": 0.049}}, "structure": {"cell": {"a": 5.199, "b": 15.61, "c": 7.307}, "sites": [["Ca", "4k", 0, 0, 0.2558], ["Ca", "8n", 0, 0.3362, 0.2522], ["Ag", "2b", 0.5, 0, 0], ["Ag", "4i", 0, 0.1672, 0], ["Ag", "4j", 0, 0.1718, 0.5], ["Au", "2c", 0.5, 0, 0.5]], "relaxed_in": "r²SCAN", "starting_structure": "a calculated one from the Alexandria database"}, "ground_state": {"method": "r²SCAN", "program": "our DFT code", "energy_above_hull_meV_per_atom": 28, "magnetic_order": "none"}, "notes_on_the_results": {"notes": ["Within 1.5 eV of the Fermi level the density of states, per eV and atom and averaged over about 0.1 eV, is highest (0.80) at the Fermi level. Within 1.5 eV of the Fermi level it is lowest (0.21) at −1.15 eV.", "The rest of the states lies in shells that aren't named, such as most elements' outer s, or in no orbital, as between the atoms. At the Fermi level it is so large that the named shells are a poor description. Most metals' empty p shells aren't projected on, so their neighbours' counts and shares take in part of that weight."]}, "run_times": {"this_property": ["Our DFT code, r²SCAN single point with density of states, 2 runs (12 atoms, 245 k-points, 1,521-point k-mesh for the density of states): 43 to 47 s each on 16 vCPUs (AMD EPYC).", "Of these, the runs added for the analysis of the shells (methods run: r²SCAN) used 11 vCPU-minutes.", "Of these, the runs added for the analysis of the Fermi level (methods run: r²SCAN) used 13 vCPU-minutes.", "A calculation may also rest on runs that weren't added for it."]}}